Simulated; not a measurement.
{"formula": "MgScAlO4", "space_group": "R3m", "property": "relaxed structure and formation energy", "method": {"name": "r²SCAN", "program": "dft", "known_error": "On oxides and halides in our tests, it missed measured formation enthalpies by 0.07 eV per atom and volumes by 1% on average. Its competing phases and elements may have used any of our builds. Put on one zero, their energies agreed within 0.13 meV per atom in nine of ten, but about one magnetic run in fifty ended in another state."}, "notes": ["A learned potential took the relaxation's first steps, and DFT finished it. No distortion of lower symmetry was looked for, except any that an order of spins or orbitals brings, so the crystal may be unstable against one.", "The hull is built from a list of measured and predicted phases of these elements, in the same method. Most of those were relaxed by a learned potential and then loosely by DFT, which in a few left the potential's cell as it was.", "In our tests the cohesive energies of 22 transition metals missed by 0.4 eV per atom on average, and a compound carries its elements' errors in proportion.", "A label such as O1 counts that element's sites, in the structure's order.", "Our list of phases has no other structure of this formula, so none was compared.", "The relaxed crystal is itself among the listed phases, one from the Materials Project.", "The gap in r²SCAN is typically 20 to 30% too narrow, by our tests."], "structure": {"cell": {"a": 3.241, "c": 24.816}, "sites": [["Mg", "3a", 0, 0, 0], ["Sc", "3a", 0, 0, 0.2125], ["Al", "3a", 0, 0, 0.4301], ["O", "3a", 0, 0, 0.0959], ["O", "3a", 0, 0, 0.355], ["O", "3a", 0, 0, 0.5046], ["O", "3a", 0, 0, 0.9203]], "relaxed_in": "r²SCAN", "before_relaxation": {"source": "a calculated one from the Materials Project", "space_group": "R3m", "cell": {"a": 3.269, "c": 25.07}, "sites": [["Mg", "3a", 0, 0, 0], ["Sc", "3a", 0, 0, 0.2122], ["Al", "3a", 0, 0, 0.4301], ["O", "3a", 0, 0, 0.0958], ["O", "3a", 0, 0, 0.3551], ["O", "3a", 0, 0, 0.5044], ["O", "3a", 0, 0, 0.92]]}}, "values": {"formation_energy_eV_per_atom": -3.376, "energy_above_hull_meV_per_atom": 54, "cohesive_energy_eV_per_atom": 6.33, "band_gap_eV": 5.07, "gap_is_direct": false, "least_direct_gap_eV": 5.14, "density_g_per_cm3": 3.54, "volume_Å3_per_atom": 10.75, "magnetic_order": "none", "dimensions_of_bonding": 3, "is_polar": true, "nearest_neighbours_Å": {"Al–O": 1.85, "Mg–O": 1.95, "Sc–O": 2.13}, "neighbours": {"Mg": "5 O (3 at 1.95, 1 at 1.98 and 1 at 2.38 Å) [distorted MgO₅ trigonal bipyramid]", "Sc": "6 O at 2.13 Å [ScO₆ octahedron, angles 81 to 99°]", "Al": "5 O (1 at 1.85, 1 at 1.86 and 3 at 1.87 Å) [AlO₅ trigonal bipyramid]", "O1": "3 Al at 1.87 Å and 1 Mg at 2.38 Å", "O2": "1 Al at 1.86 Å and 3 Mg at 1.95 Å", "O3": "1 Al at 1.85 Å and 3 Sc at 2.13 Å", "O4": "1 Mg at 1.98 Å and 3 Sc at 2.13 Å"}, "shortest_distances_of_other_pairs_Å": {"Mg–Al": 3.04, "Mg–Mg": 3.24, "Sc–Sc": 3.24, "Al–Al": 3.24, "Sc–Al": 3.43, "Mg–Sc": 3.53}, "lowest_mixture_of_other_formulas": [{"formula": "MgAl2O4", "space_group": "Fd-3m", "share_of_atoms": 0.5, "formation_energy_eV_per_atom": -3.254, "structure_is_from": "the Materials Project"}, {"formula": "Sc2O3", "space_group": "Ia-3", "share_of_atoms": 0.357, "formation_energy_eV_per_atom": -3.857, "structure_is_from": "the Materials Project"}, {"formula": "MgO", "space_group": "Fm-3m", "share_of_atoms": 0.143, "formation_energy_eV_per_atom": -2.973, "structure_is_from": "the Materials Project"}], "energy_above_that_mixture_meV_per_atom": 54}, "notes_on_the_results": {"notes": ["Through its 5 O, Mg shares edges with 3 Al, and corners with 6 Mg (Mg–O–Mg 113°) and 3 Sc. Through its 6 O, Sc shares edges with 6 Sc, and corners with 3 Mg and 3 Al. Through its 5 O, Al shares edges with 3 Mg, and corners with 3 Sc and 6 Al (Al–O–Al 120°).", "The formation energy is relative to hcp Mg, hcp Sc (ferromagnetic in r²SCAN, unlike the real metal; the moments lower that metal by about 40 meV per Sc atom), fcc Al and O₂ molecules.", "No moments survive from a start with parallel spins.", "The band gap is indirect, from a point near k = (0.29, 0.29, 0) to the zone-boundary point k = (0.5, 0, 0.5). The least direct gap lies at Γ. Here k is in the reciprocal axes of the conventional cell."]}, "run_times": {"relaxation_and_ground_state": ["r²SCAN single point, 2 runs (7 atoms): 5 s (675 k-points) and 7 s (121 k-points, spin-polarised) on 4 vCPUs (Intel Xeon).", "r²SCAN relaxation (7 atoms, 121 k-points, 5 steps): 5 s on 4 vCPUs (Intel Xeon 6975P-C).", "r²SCAN single point with band energies, 2 runs (7 atoms, 121 k-points): 4 s (bands at 27 k-points) and 5 s (bands at 90 k-points) on 4 vCPUs.", "Together these used 1.7 vCPU-minutes."]}}